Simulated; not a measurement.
{"series": "dissociative adsorption, as the crystal changes (reaction: GeH₃SiH₃(g) → GeH₃* + SiH₃*; face: (001)-2×1; cover of the other sites: none; site: whichever two nearby dimer atoms give the lowest path)", "what_changes": "the crystal", "about": "These values are gathered from the members' own records, and the series may have further members that aren't given here. A pair of members is compared in the methods that have both. The methods disagree on it if two put it in opposite orders, each by more than any stated margin, and it's otherwise too close to tell if one is within that margin. Signs are counted likewise. A percentage is null where the mean size is within the margin. Agreement between methods doesn't show that they're right.", "quantities": [{"quantity": "the barrier from the lowest earlier minimum on the surface to the saddle, in eV", "methods_and_checks": ["Plane-wave PAW DFT on slabs in the DFT code, with no zero-point terms. A learned potential proposed the structures, r²SCAN+rVV10 converged them, and any other method is a single point on those. This sort of step missed our check against measurements. Against 3 measured activation energies of hydrides' and HCl's sticking on Si(001) and Ge(001), with zero-point terms added and the lowest of our mechanisms for each, r²SCAN+rVV10 was off by 0.33 eV on average (98% of their mean size), and too low in each. On the same structures the error was 0.26 eV (77%) in HSE06-D3(BJ), 0.21 eV (62%) in rev-vdW-DF2, 0.19 eV (57%) in RPBE. An apparent activation energy of sticking is only a rough measure of the saddle's energy from the gas. RPBE has no dispersion term, so can put a state that dispersion binds, as it does a large adsorbed molecule, far too high. The methods' agreement is therefore also counted without it."], "members": [{"member": "Ge, at whichever two nearby dimer atoms give the lowest path (bare Ge and bare Ge)", "r²SCAN+rVV10": 0.55, "HSE06-D3(BJ)": 0.54, "rev-vdW-DF2": 0.59, "RPBE": 0.74}, {"member": "Si, at whichever two nearby dimer atoms give the lowest path (bare Si and bare Si)", "note": "Its own record lists a doubt.", "r²SCAN+rVV10": 0.47, "HSE06-D3(BJ)": 0.56, "rev-vdW-DF2": 0.45, "RPBE": 0.27}], "agreement": {"margin": 0.03, "all methods but RPBE": {"on_each_member's_sign": {"agree": 2, "disagree": 0}, "on_each_pair's_order": {"agree": 0, "disagree": 0, "too_close_to_tell": 1}}, "all methods": {"on_each_member's_sign": {"agree": 2, "disagree": 0}, "on_each_pair's_order": {"agree": 0, "disagree": 0, "too_close_to_tell": 1}}, "HSE06-D3(BJ) against r²SCAN+rVV10": {"on_each_member's_sign": {"agree": 2, "disagree": 0}, "on_each_pair's_order": {"agree": 0, "disagree": 0, "too_close_to_tell": 1}, "mean_difference": 0.04, "mean_absolute_difference_as_percent_of_the_mean_size": 9.8, "mean_absolute_difference_in_changes_between_members_as_percent_of_their_mean_size": 125.0}, "rev-vdW-DF2 against r²SCAN+rVV10": {"on_each_member's_sign": {"agree": 2, "disagree": 0}, "on_each_pair's_order": {"agree": 1, "disagree": 0}, "mean_difference": 0.01, "mean_absolute_difference_as_percent_of_the_mean_size": 5.9, "mean_absolute_difference_in_changes_between_members_as_percent_of_their_mean_size": 75.0}, "RPBE against r²SCAN+rVV10": {"on_each_member's_sign": {"agree": 2, "disagree": 0}, "on_each_pair's_order": {"agree": 1, "disagree": 0}, "mean_difference": -0.005, "mean_absolute_difference_as_percent_of_the_mean_size": 38.2, "mean_absolute_difference_in_changes_between_members_as_percent_of_their_mean_size": 487.5}}}, {"quantity": "the largest rise on the whole way from the reactants to the products, any desorption included, in eV", "methods_and_checks": ["Plane-wave PAW DFT on slabs in the DFT code, with no zero-point terms. A learned potential proposed the structures, r²SCAN+rVV10 converged them, and any other method is a single point on those. This sort of step missed our check against measurements. Against 3 measured activation energies of hydrides' and HCl's sticking on Si(001) and Ge(001), with zero-point terms added and the lowest of our mechanisms for each, r²SCAN+rVV10 was off by 0.33 eV on average (98% of their mean size), and too low in each. On the same structures the error was 0.26 eV (77%) in HSE06-D3(BJ), 0.21 eV (62%) in rev-vdW-DF2, 0.19 eV (57%) in RPBE. An apparent activation energy of sticking is only a rough measure of the saddle's energy from the gas. RPBE has no dispersion term, so can put a state that dispersion binds, as it does a large adsorbed molecule, far too high. The methods' agreement is therefore also counted without it."], "members": [{"member": "Ge, at whichever two nearby dimer atoms give the lowest path (bare Ge and bare Ge)", "r²SCAN+rVV10": 0.55, "HSE06-D3(BJ)": 0.54, "rev-vdW-DF2": 0.59, "RPBE": 0.93}, {"member": "Si, at whichever two nearby dimer atoms give the lowest path (bare Si and bare Si)", "note": "Its own record lists a doubt.", "r²SCAN+rVV10": 0.47, "HSE06-D3(BJ)": 0.56, "rev-vdW-DF2": 0.45, "RPBE": 0.32}], "agreement": {"margin": 0.03, "all methods but RPBE": {"on_each_member's_sign": {"agree": 2, "disagree": 0}, "on_each_pair's_order": {"agree": 0, "disagree": 0, "too_close_to_tell": 1}}, "all methods": {"on_each_member's_sign": {"agree": 2, "disagree": 0}, "on_each_pair's_order": {"agree": 0, "disagree": 0, "too_close_to_tell": 1}}, "HSE06-D3(BJ) against r²SCAN+rVV10": {"on_each_member's_sign": {"agree": 2, "disagree": 0}, "on_each_pair's_order": {"agree": 0, "disagree": 0, "too_close_to_tell": 1}, "mean_difference": 0.04, "mean_absolute_difference_as_percent_of_the_mean_size": 9.8, "mean_absolute_difference_in_changes_between_members_as_percent_of_their_mean_size": 125.0}, "rev-vdW-DF2 against r²SCAN+rVV10": {"on_each_member's_sign": {"agree": 2, "disagree": 0}, "on_each_pair's_order": {"agree": 1, "disagree": 0}, "mean_difference": 0.01, "mean_absolute_difference_as_percent_of_the_mean_size": 5.9, "mean_absolute_difference_in_changes_between_members_as_percent_of_their_mean_size": 75.0}, "RPBE against r²SCAN+rVV10": {"on_each_member's_sign": {"agree": 2, "disagree": 0}, "on_each_pair's_order": {"agree": 1, "disagree": 0}, "mean_difference": 0.115, "mean_absolute_difference_as_percent_of_the_mean_size": 52.0, "mean_absolute_difference_in_changes_between_members_as_percent_of_their_mean_size": 662.5}}}, {"quantity": "the saddle's energy from the gas, in eV", "methods_and_checks": ["Plane-wave PAW DFT on slabs in the DFT code, with no zero-point terms. A learned potential proposed the structures, r²SCAN+rVV10 converged them, and any other method is a single point on those. This sort of step missed our check against measurements. Against 3 measured activation energies of hydrides' and HCl's sticking on Si(001) and Ge(001), with zero-point terms added and the lowest of our mechanisms for each, r²SCAN+rVV10 was off by 0.33 eV on average (98% of their mean size), and too low in each. On the same structures the error was 0.26 eV (77%) in HSE06-D3(BJ), 0.21 eV (62%) in rev-vdW-DF2, 0.19 eV (57%) in RPBE. An apparent activation energy of sticking is only a rough measure of the saddle's energy from the gas. RPBE has no dispersion term, so can put a state that dispersion binds, as it does a large adsorbed molecule, far too high. The methods' agreement is therefore also counted without it."], "members": [{"member": "Ge, at whichever two nearby dimer atoms give the lowest path (bare Ge and bare Ge)", "r²SCAN+rVV10": -0.06, "HSE06-D3(BJ)": -0.24, "rev-vdW-DF2": 0.08, "RPBE": 0.93}, {"member": "Si, at whichever two nearby dimer atoms give the lowest path (bare Si and bare Si)", "note": "Its own record lists a doubt.", "r²SCAN+rVV10": -0.25, "HSE06-D3(BJ)": -0.35, "rev-vdW-DF2": -0.23, "RPBE": 0.32}], "agreement": {"margin": 0.03, "all methods but RPBE": {"on_each_member's_sign": {"agree": 1, "disagree": 1}, "on_each_pair's_order": {"agree": 1, "disagree": 0}}, "all methods": {"on_each_member's_sign": {"agree": 0, "disagree": 2}, "on_each_pair's_order": {"agree": 1, "disagree": 0}}, "HSE06-D3(BJ) against r²SCAN+rVV10": {"on_each_member's_sign": {"agree": 2, "disagree": 0}, "on_each_pair's_order": {"agree": 1, "disagree": 0}, "mean_difference": -0.14, "mean_absolute_difference_as_percent_of_the_mean_size": 90.3, "mean_absolute_difference_in_changes_between_members_as_percent_of_their_mean_size": 42.1}, "rev-vdW-DF2 against r²SCAN+rVV10": {"on_each_member's_sign": {"agree": 1, "disagree": 1}, "on_each_pair's_order": {"agree": 1, "disagree": 0}, "mean_difference": 0.08, "mean_absolute_difference_as_percent_of_the_mean_size": 51.6, "mean_absolute_difference_in_changes_between_members_as_percent_of_their_mean_size": 63.2}, "RPBE against r²SCAN+rVV10": {"on_each_member's_sign": {"agree": 0, "disagree": 2}, "on_each_pair's_order": {"agree": 1, "disagree": 0}, "mean_difference": 0.78, "mean_absolute_difference_as_percent_of_the_mean_size": 503.2, "mean_absolute_difference_in_changes_between_members_as_percent_of_their_mean_size": 221.1}}}, {"quantity": "the adsorption energy, in eV", "methods_and_checks": ["Plane-wave PAW DFT on slabs in the DFT code, with no zero-point terms. A learned potential proposed the structures, r²SCAN+rVV10 converged them, and any other method is a single point on those. This sort of step missed our check against measurements. Against 3 measured activation energies of hydrides' and HCl's sticking on Si(001) and Ge(001), with zero-point terms added and the lowest of our mechanisms for each, r²SCAN+rVV10 was off by 0.33 eV on average (98% of their mean size), and too low in each. On the same structures the error was 0.26 eV (77%) in HSE06-D3(BJ), 0.21 eV (62%) in rev-vdW-DF2, 0.19 eV (57%) in RPBE. An apparent activation energy of sticking is only a rough measure of the saddle's energy from the gas. RPBE has no dispersion term, so can put a state that dispersion binds, as it does a large adsorbed molecule, far too high. The methods' agreement is therefore also counted without it."], "members": [{"member": "Ge, at whichever two nearby dimer atoms give the lowest path (bare Ge and bare Ge)", "r²SCAN+rVV10": -0.61, "HSE06-D3(BJ)": -0.78, "rev-vdW-DF2": -0.51, "RPBE": 0.2}, {"member": "Si, at whichever two nearby dimer atoms give the lowest path (bare Si and bare Si)", "note": "Its own record lists a doubt.", "r²SCAN+rVV10": -0.71, "HSE06-D3(BJ)": -0.91, "rev-vdW-DF2": -0.68, "RPBE": 0.06}], "agreement": {"margin": 0.03, "all methods but RPBE": {"on_each_member's_sign": {"agree": 2, "disagree": 0}, "on_each_pair's_order": {"agree": 1, "disagree": 0}}, "all methods": {"on_each_member's_sign": {"agree": 0, "disagree": 2}, "on_each_pair's_order": {"agree": 1, "disagree": 0}}, "HSE06-D3(BJ) against r²SCAN+rVV10": {"on_each_member's_sign": {"agree": 2, "disagree": 0}, "on_each_pair's_order": {"agree": 1, "disagree": 0}, "mean_difference": -0.185, "mean_absolute_difference_as_percent_of_the_mean_size": 28.0, "mean_absolute_difference_in_changes_between_members_as_percent_of_their_mean_size": 30.0}, "rev-vdW-DF2 against r²SCAN+rVV10": {"on_each_member's_sign": {"agree": 2, "disagree": 0}, "on_each_pair's_order": {"agree": 1, "disagree": 0}, "mean_difference": 0.065, "mean_absolute_difference_as_percent_of_the_mean_size": 9.8, "mean_absolute_difference_in_changes_between_members_as_percent_of_their_mean_size": 70.0}, "RPBE against r²SCAN+rVV10": {"on_each_member's_sign": {"agree": 0, "disagree": 2}, "on_each_pair's_order": {"agree": 1, "disagree": 0}, "mean_difference": 0.79, "mean_absolute_difference_as_percent_of_the_mean_size": 119.7, "mean_absolute_difference_in_changes_between_members_as_percent_of_their_mean_size": 40.0}}}, {"quantity": "the reaction energy, in eV", "methods_and_checks": ["Plane-wave PAW DFT on slabs in the DFT code, with no zero-point terms. A learned potential proposed the structures, r²SCAN+rVV10 converged them, and any other method is a single point on those. This sort of step missed our check against measurements. Against 3 measured activation energies of hydrides' and HCl's sticking on Si(001) and Ge(001), with zero-point terms added and the lowest of our mechanisms for each, r²SCAN+rVV10 was off by 0.33 eV on average (98% of their mean size), and too low in each. On the same structures the error was 0.26 eV (77%) in HSE06-D3(BJ), 0.21 eV (62%) in rev-vdW-DF2, 0.19 eV (57%) in RPBE. An apparent activation energy of sticking is only a rough measure of the saddle's energy from the gas. RPBE has no dispersion term, so can put a state that dispersion binds, as it does a large adsorbed molecule, far too high. The methods' agreement is therefore also counted without it."], "members": [{"member": "Ge, at whichever two nearby dimer atoms give the lowest path (bare Ge and bare Ge)", "r²SCAN+rVV10": -1.96, "HSE06-D3(BJ)": -2.13, "rev-vdW-DF2": -1.61, "RPBE": -1.04}, {"member": "Si, at whichever two nearby dimer atoms give the lowest path (bare Si and bare Si)", "note": "Its own record lists a doubt.", "r²SCAN+rVV10": -2.57, "HSE06-D3(BJ)": -2.75, "rev-vdW-DF2": -2.36, "RPBE": -1.76}], "agreement": {"margin": 0.03, "all methods but RPBE": {"on_each_member's_sign": {"agree": 2, "disagree": 0}, "on_each_pair's_order": {"agree": 1, "disagree": 0}}, "all methods": {"on_each_member's_sign": {"agree": 2, "disagree": 0}, "on_each_pair's_order": {"agree": 1, "disagree": 0}}, "HSE06-D3(BJ) against r²SCAN+rVV10": {"on_each_member's_sign": {"agree": 2, "disagree": 0}, "on_each_pair's_order": {"agree": 1, "disagree": 0}, "mean_difference": -0.175, "mean_absolute_difference_as_percent_of_the_mean_size": 7.7, "mean_absolute_difference_in_changes_between_members_as_percent_of_their_mean_size": 1.6}, "rev-vdW-DF2 against r²SCAN+rVV10": {"on_each_member's_sign": {"agree": 2, "disagree": 0}, "on_each_pair's_order": {"agree": 1, "disagree": 0}, "mean_difference": 0.28, "mean_absolute_difference_as_percent_of_the_mean_size": 12.4, "mean_absolute_difference_in_changes_between_members_as_percent_of_their_mean_size": 23.0}, "RPBE against r²SCAN+rVV10": {"on_each_member's_sign": {"agree": 2, "disagree": 0}, "on_each_pair's_order": {"agree": 1, "disagree": 0}, "mean_difference": 0.865, "mean_absolute_difference_as_percent_of_the_mean_size": 38.2, "mean_absolute_difference_in_changes_between_members_as_percent_of_their_mean_size": 18.0}}}]}